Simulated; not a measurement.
{"material": "amorphous Hf₀.₈Ge₀.₂O₂ on Si₃Ge", "family": "amorphous insulators on silicon, germanium and other cubic channels", "design": {"channel": "Si3Ge", "host": "Hf", "guest": "Ge", "share": 0.2, "nitrogen": 0}, "what": "one periodic stack of amorphous Hf₀.₈Ge₀.₂O₂ and Si₃Ge(001), with two interfaces", "formula": "Hf32Ge32O96Si64", "method": "A stack is periodic, with two abrupt interfaces on Si₃Ge(001), and has no native oxide, interlayer, hydrogen or fixed charge. The insulator has just enough extra anions to take the electrons of the faces' cut bonds. The channel is an unstrained, ordered cell of eight atoms, and not a random alloy. The insulator was melted and quenched between the faces by the learned potential PET-MAD, with every mass set to 25 u, under restraints that keep the channel whole, its back bonds free of anions, the anions apart and the film unpolarised. Then r²SCAN relaxed it for up to about eight steps at one k-point, with the channel's inner planes held, and lined up the two sides by the potentials at their atoms. The insulator's edges are medians over 6 cells of the glass alone, which PET-MAD quenched and r²SCAN relaxed. They are from PBE0 with 1/ε∞ of exact exchange, in one snapshot of PET-MAD's zero-point and 300 K vibrations. The channel's edges are HSE06's at r²SCAN's lattice, with the valence edge raised as spin–orbit coupling raises r²SCAN's. The code is our DFT code, but for the channel's lattice and spin–orbit shift and the glass's ε∞, which are VASP's.", "check_against_measurements": {"summary": "This method failed its check, against internal photoemission from one group on 12 channels and photoemission from seven groups on silicon. Between channels, a change in the insulator's conduction edge over the channel's valence edge was 0.68 eV off (root mean square), where 0.5 was allowed and predicting no change gives 0.70. A change of insulator was 0.69 eV off for electrons, against 0.64, and 0.87 for holes, against 0.92. Without silica, both were about twice as far off as predicting no change. Against internal photoemission, the conduction edges of insulators other than silica lay 0.5 eV too low on silicon, on average, and 0.5 eV too high on germanium. Barriers for holes were 0.7 eV too high on average, and Al₂O₃'s and HfO₂'s on silicon 0.9 to 2.3 eV too high. Nine of the alloy channels weren't compared, SiGe among them. The channel's gap, which the barrier for electrons subtracts, is unchecked, as are the density, the permittivity and the bonds.", "properties": {}}, "caveats": ["The potential feels no long-range field, and it sets where the ions near the interface end up, and so the interface's dipole. Melting eight pairs again in r²SCAN moved their mean barriers by up to 0.7 eV, and the standard errors leave that out.", "A stack has a gap if r²SCAN gives it over 0.3 eV at its one k-point. The others are averaged in, and the mean is unsound if they are the majority.", "By our own rule, a cell is partly crystallised if its cations' strongest Bragg peak is over half a perfect crystal's. Glassy ones have 0.15 to 0.4 of it, and some lie between.", "The hybrid's gaps of these glasses can miss those of real films by about 2 eV either way. Silica's is 9.9 eV against a measured 8.9 (Afanas'ev and Stesmans, 2000)."], "against_photoemission": "This very pair wasn't compared. In the check's HfO₂ on Si, the insulator's conduction edge over the channel's valence edge is 0.65 eV below the median of 3 series of measurements (whose values span 0.1 eV), and the barrier for holes is 1.12 eV above the median of 6 series of measurements (whose values span 0.6 eV). In the check's Hf₀.₉Si₀.₁O₂ on Si, the insulator's conduction edge over the channel's valence edge is 0.25 eV below one group's measured value, and the barrier for holes is 0.63 eV above one group's measured value. This design may miss by another amount.", "this_stack": {"electron_barrier_ev": 1.957, "hole_barrier_ev": 3.199, "r2scan_gap_at_one_k_point_ev": 0.132}, "mean_of_all_stacks": {"electron_barrier_ev": 1.816, "hole_barrier_ev": 3.338, "percent_with_a_gap": 50.0}, "partly_crystallised": false, "strongest_bragg_peak_of_the_cations": 0.267, "mean_atom_of_the_channel_faces": {"bonds_to_insulator_anions": 2.062, "bonds_to_insulator_cations": 0.062, "bonds_along_the_face": 0.0, "share_with_under_four_bonds": 0.0}, "largest_force_left_ev_angstrom": 0.062, "quench_ps": 14.7, "structure_from_learned_potential": {"lattice_angstrom": [[10.99, 0.0, 0.0], [0.0, 10.99, 0.0], [0.0, 0.0, 30.923]], "sites_fractional": [["Si", 0.9822, 0.9901, 0.4428], ["Si", 0.2735, 0.2686, 0.4433], ["Si", 0.9811, 0.4783, 0.4512], ["Si", 0.2798, 0.774, 0.4467], ["Si", 0.4738, 0.9861, 0.4483], ["Si", 0.7786, 0.2738, 0.4451], ["Si", 0.4716, 0.4843, 0.4468], ["Si", 0.7868, 0.7766, 0.4519], ["Ge", 0.1207, 0.3741, 0.4033], ["Si", 0.3793, 0.126, 0.4003], ["Ge", 0.1263, 0.8721, 0.403], ["Si", 0.381, 0.6327, 0.4013], ["Ge", 0.6263, 0.3795, 0.4046], ["Si", 0.8779, 0.1313, 0.3991], ["Ge", 0.6273, 0.8727, 0.4075], ["Si", 0.8817, 0.6279, 0.4058], ["Si", 0.0026, 0.2515, 0.3552], ["Ge", 0.2502, 0.001, 0.3562], ["Si", 0.0016, 0.7473, 0.3573], ["Ge", 0.2494, 0.504, 0.3574], ["Si", 0.5045, 0.2518, 0.3568], ["Ge", 0.7471, 0.0013, 0.3573], ["Si", 0.5057, 0.753, 0.357], ["Ge", 0.7521, 0.5066, 0.3581], ["Si", 0.1236, 0.1264, 0.311], ["Si", 0.3764, 0.3736, 0.311], ["Si", 0.1236, 0.6264, 0.311], ["Si", 0.3764, 0.8736, 0.311], ["Si", 0.6236, 0.1264, 0.311], ["Si", 0.8764, 0.3736, 0.311], ["Si", 0.6236, 0.6264, 0.311], ["Si", 0.8764, 0.8736, 0.311], ["Si", 0.9986, 0.0014, 0.2675], ["Si", 0.2514, 0.2486, 0.2675], ["Si", 0.9986, 0.5014, 0.2675], ["Si", 0.2514, 0.7486, 0.2675], ["Si", 0.4986, 0.0014, 0.2675], ["Si", 0.7514, 0.2486, 0.2675], ["Si", 0.4986, 0.5014, 0.2675], ["Si", 0.7514, 0.7486, 0.2675], ["Ge", 0.1236, 0.3736, 0.2231], ["Si", 0.3764, 0.1264, 0.2231], ["Ge", 0.1236, 0.8736, 0.2231], ["Si", 0.3764, 0.6264, 0.2231], ["Ge", 0.6236, 0.3736, 0.2231], ["Si", 0.8764, 0.1264, 0.2231], ["Ge", 0.6236, 0.8736, 0.2231], ["Si", 0.8764, 0.6264, 0.2231], ["Si", 0.9986, 0.2486, 0.1777], ["Ge", 0.2514, 0.0014, 0.1777], ["Si", 0.9986, 0.7486, 0.1777], ["Ge", 0.2514, 0.5014, 0.1777], ["Si", 0.4986, 0.2486, 0.1777], ["Ge", 0.7514, 0.0014, 0.1777], ["Si", 0.4986, 0.7486, 0.1777], ["Ge", 0.7514, 0.5014, 0.1777], ["Si", 0.1236, 0.1264, 0.1333], ["Si", 0.3764, 0.3736, 0.1333], ["Si", 0.1236, 0.6264, 0.1333], ["Si", 0.3764, 0.8736, 0.1333], ["Si", 0.6236, 0.1264, 0.1333], ["Si", 0.8764, 0.3736, 0.1333], ["Si", 0.6236, 0.6264, 0.1333], ["Si", 0.8764, 0.8736, 0.1333], ["Si", 0.9997, 0.0038, 0.0898], ["Si", 0.2493, 0.2495, 0.088], ["Si", 0.0024, 0.4989, 0.0909], ["Si", 0.2538, 0.7451, 0.0915], ["Si", 0.4955, 0.005, 0.0896], ["Si", 0.7511, 0.2447, 0.0872], ["Si", 0.5017, 0.4963, 0.089], ["Si", 0.7463, 0.752, 0.09], ["Ge", 0.1186, 0.3747, 0.0426], ["Si", 0.3875, 0.1395, 0.0443], ["Ge", 0.1232, 0.868, 0.0505], ["Si", 0.3795, 0.6261, 0.0471], ["Ge", 0.6153, 0.3622, 0.0418], ["Si", 0.8846, 0.1277, 0.0419], ["Ge", 0.615, 0.874, 0.0448], ["Si", 0.8844, 0.6325, 0.0509], ["Si", 0.9782, 0.2755, 0.994], ["Ge", 0.2658, 0.9864, 0.0024], ["Si", 0.9854, 0.766, 0.0026], ["Ge", 0.2568, 0.5025, 0.9995], ["Si", 0.4813, 0.3201, 0.979], ["Ge", 0.7717, 0.9759, 0.0022], ["Si", 0.4703, 0.7677, 0.0003], ["Ge", 0.7724, 0.4906, 0.0093], ["O", 0.7979, 0.1471, 0.8757], ["O", 0.0457, 0.0587, 0.4831], ["O", 0.1081, 0.0264, 0.8344], ["O", 0.5328, 0.7178, 0.9569], ["Hf", 0.5331, 0.5343, 0.6476], ["Ge", 0.1064, 0.9761, 0.9161], ["Hf", 0.7411, 0.2571, 0.8291], ["Hf", 0.417, 0.9278, 0.5496], ["O", 0.727, 0.0237, 0.9501], ["O", 0.4694, 0.311, 0.554], ["O", 0.7299, 0.9608, 0.5372], ["Hf", 0.3996, 0.6205, 0.8261], ["O", 0.196, 0.7246, 0.5926], ["O", 0.486, 0.5268, 0.4976], ["O", 0.6062, 0.3311, 0.769], ["O", 0.041, 0.5279, 0.4957], ["Hf", 0.295, 0.7883, 0.6442], ["Hf", 0.7538, 0.0062, 0.7596], ["O", 0.7488, 0.1897, 0.5814], ["O", 0.3508, 0.3665, 0.9962], ["O", 0.0131, 0.5029, 0.7984], ["O", 0.6125, 0.8872, 0.7788], ["O", 0.9144, 0.0353, 0.7282], ["O", 0.7338, 0.7625, 0.5959], ["O", 0.6286, 0.6791, 0.6701], ["Hf", 0.503, 0.9799, 0.8312], ["O", 0.2416, 0.5564, 0.9471], ["O", 0.0255, 0.4935, 0.8955], ["O", 0.6915, 0.9045, 0.8691], ["O", 0.0984, 0.7952, 0.7814], ["Ge", 0.7868, 0.0051, 0.8978], ["O", 0.3702, 0.378, 0.4515], ["O", 0.2496, 0.2314, 0.5923], ["O", 0.5008, 0.551, 0.5854], ["O", 0.834, 0.3774, 0.8803], ["O", 0.9059, 0.6017, 0.6313], ["O", 0.6425, 0.1, 0.8048], ["O", 0.4155, 0.8685, 0.6088], ["O", 0.2625, 0.3172, 0.8841], ["O", 0.2447, 0.7081, 0.4923], ["O", 0.8811, 0.3208, 0.6467], ["O", 0.0788, 0.5386, 0.7175], ["Ge", 0.9823, 0.3374, 0.8964], ["O", 0.3299, 0.6532, 0.7646], ["O", 0.9466, 0.9578, 0.8981], ["O", 0.0453, 0.2902, 0.5606], ["O", 0.6107, 0.6478, 0.7671], ["Hf", 0.9589, 0.4748, 0.6702], ["O", 0.4536, 0.2198, 0.9388], ["O", 0.5196, 0.3427, 0.6413], ["O", 0.1956, 0.743, 0.6999], ["O", 0.5025, 0.0759, 0.5782], ["O", 0.7183, 0.2071, 0.4861], ["Hf", 0.1358, 0.6396, 0.5343], ["O", 0.8764, 0.8581, 0.9894], ["O", 0.8361, 0.6598, 0.7928], ["O", 0.5336, 0.4242, 0.9447], ["Hf", 0.2619, 0.5627, 0.7145], ["O", 0.3522, 0.8494, 0.9893], ["O", 0.9508, 0.798, 0.7072], ["O", 0.876, 0.3859, 0.7278], ["O", 0.0173, 0.7677, 0.5392], ["O", 0.0641, 0.2582, 0.7169], ["Hf", 0.6114, 0.5947, 0.9208], ["O", 0.1861, 0.0122, 0.7234], ["O", 0.1506, 0.8411, 0.8919], ["O", 0.959, 0.1051, 0.6535], ["Hf", 0.0302, 0.951, 0.6849], ["Hf", 0.6498, 0.1158, 0.5348], ["Ge", 0.4339, 0.4622, 0.5458], ["O", 0.1171, 0.4383, 0.6335], ["Ge", 0.6908, 0.8058, 0.5446], ["O", 0.7798, 0.4347, 0.8078], ["O", 0.4617, 0.9972, 0.8933], ["O", 0.3997, 0.4217, 0.8166], ["Hf", 0.14, 0.1251, 0.5308], ["O", 0.2319, 0.975, 0.5485], ["O", 0.8668, 0.2068, 0.7808], ["Hf", 0.2101, 0.1808, 0.8442], ["O", 0.8387, 0.6012, 0.71], ["O", 0.7174, 0.8839, 0.7063], ["O", 0.2531, 0.6411, 0.8575], ["O", 0.534, 0.801, 0.5345], ["O", 0.391, 0.1735, 0.6734], ["O", 0.007, 0.0532, 0.5706], ["O", 0.8819, 0.8898, 0.4587], ["O", 0.1724, 0.9264, 0.64], ["Hf", 0.4247, 0.2136, 0.6098], ["Hf", 0.0171, 0.873, 0.8338], ["O", 0.8486, 0.9014, 0.8045], ["O", 0.7513, 0.7251, 0.4997], ["Hf", 0.9821, 0.6687, 0.7514], ["Ge", 0.4745, 0.2842, 0.8007], ["Hf", 0.8165, 0.7432, 0.6542], ["O", 0.9428, 0.8675, 0.6304], ["O", 0.0385, 0.2735, 0.8478], ["Hf", 0.0125, 0.3274, 0.7793], ["O", 0.5136, 0.764, 0.8394], ["Ge", 0.1674, 0.3691, 0.5871], ["Hf", 0.0706, 0.8816, 0.5846], ["O", 0.1175, 0.9923, 0.9724], ["O", 0.2589, 0.4752, 0.5556], ["Hf", 0.2502, 0.2113, 0.7215], ["O", 0.3974, 0.1608, 0.8315], ["O", 0.6133, 0.4476, 0.7009], ["O", 0.4228, 0.2098, 0.7516], ["O", 0.375, 0.6081, 0.6647], ["Hf", 0.8882, 0.5461, 0.8478], ["O", 0.6966, 0.1623, 0.7092], ["O", 0.2404, 0.2225, 0.4914], ["O", 0.7445, 0.5623, 0.9603], ["Hf", 0.5748, 0.784, 0.7218], ["Hf", 0.7237, 0.5025, 0.7509], ["Hf", 0.5477, 0.2687, 0.7054], ["O", 0.7257, 0.6342, 0.8702], ["Hf", 0.1304, 0.6508, 0.9053], ["Hf", 0.8818, 0.2075, 0.7037], ["O", 0.2234, 0.0868, 0.9042], ["Hf", 0.6972, 0.7657, 0.8226], ["O", 0.5038, 0.0414, 0.4966], ["O", 0.4101, 0.8458, 0.7062], ["O", 0.5723, 0.2993, 0.8526], ["Hf", 0.9156, 0.1954, 0.5989], ["O", 0.3611, 0.9267, 0.797], ["O", 0.3684, 0.8859, 0.4649], ["O", 0.0478, 0.7051, 0.9621], ["Ge", 0.3756, 0.0668, 0.9333], ["O", 0.1883, 0.2522, 0.7835], ["O", 0.4752, 0.544, 0.8808], ["O", 0.9817, 0.7041, 0.8623], ["O", 0.8734, 0.3761, 0.9898], ["O", 0.0168, 0.2494, 0.9429], ["O", 0.2986, 0.387, 0.7122], ["Hf", 0.4308, 0.367, 0.8869], ["O", 0.8773, 0.3751, 0.463], ["Hf", 0.2643, 0.8598, 0.7496]]}, "structure_after_r2scan": {"lattice_angstrom": [[10.99, 0.0, 0.0], [0.0, 10.99, 0.0], [0.0, 0.0, 30.923]], "sites_fractional": [["Si", 0.9794, 0.9901, 0.4401], ["Si", 0.272, 0.2665, 0.4411], ["Si", 0.9782, 0.477, 0.4488], ["Si", 0.2775, 0.7725, 0.4437], ["Si", 0.4719, 0.9852, 0.4454], ["Si", 0.7759, 0.2721, 0.4424], ["Si", 0.4685, 0.4835, 0.4445], ["Si", 0.7847, 0.7761, 0.4493], ["Ge", 0.1185, 0.3722, 0.4023], ["Si", 0.3783, 0.1259, 0.3988], ["Ge", 0.1238, 0.8719, 0.4017], ["Si", 0.38, 0.6321, 0.3997], ["Ge", 0.6243, 0.3796, 0.4034], ["Si", 0.876, 0.1311, 0.3974], ["Ge", 0.6255, 0.8722, 0.4064], ["Si", 0.8806, 0.6277, 0.4047], ["Si", 0.0014, 0.2505, 0.354], ["Ge", 0.2498, 0.0003, 0.3552], ["Si", 0.0002, 0.7465, 0.3562], ["Ge", 0.2486, 0.5023, 0.3565], ["Si", 0.5035, 0.2516, 0.3557], ["Ge", 0.7465, 0.0003, 0.3562], ["Si", 0.5051, 0.7525, 0.3559], ["Ge", 0.7521, 0.506, 0.3571], ["Si", 0.1236, 0.1264, 0.311], ["Si", 0.3764, 0.3736, 0.311], ["Si", 0.1236, 0.6264, 0.311], ["Si", 0.3764, 0.8736, 0.311], ["Si", 0.6236, 0.1264, 0.311], ["Si", 0.8764, 0.3736, 0.311], ["Si", 0.6236, 0.6264, 0.311], ["Si", 0.8764, 0.8736, 0.311], ["Si", 0.9986, 0.0014, 0.2675], ["Si", 0.2514, 0.2486, 0.2675], ["Si", 0.9986, 0.5014, 0.2675], ["Si", 0.2514, 0.7486, 0.2675], ["Si", 0.4986, 0.0014, 0.2675], ["Si", 0.7514, 0.2486, 0.2675], ["Si", 0.4986, 0.5014, 0.2675], ["Si", 0.7514, 0.7486, 0.2675], ["Ge", 0.1236, 0.3736, 0.2231], ["Si", 0.3764, 0.1264, 0.2231], ["Ge", 0.1236, 0.8736, 0.2231], ["Si", 0.3764, 0.6264, 0.2231], ["Ge", 0.6236, 0.3736, 0.2231], ["Si", 0.8764, 0.1264, 0.2231], ["Ge", 0.6236, 0.8736, 0.2231], ["Si", 0.8764, 0.6264, 0.2231], ["Si", 0.9986, 0.2486, 0.1777], ["Ge", 0.2514, 0.0014, 0.1777], ["Si", 0.9986, 0.7486, 0.1777], ["Ge", 0.2514, 0.5014, 0.1777], ["Si", 0.4986, 0.2486, 0.1777], ["Ge", 0.7514, 0.0014, 0.1777], ["Si", 0.4986, 0.7486, 0.1777], ["Ge", 0.7514, 0.5014, 0.1777], ["Si", 0.1236, 0.1264, 0.1333], ["Si", 0.3764, 0.3736, 0.1333], ["Si", 0.1236, 0.6264, 0.1333], ["Si", 0.3764, 0.8736, 0.1333], ["Si", 0.6236, 0.1264, 0.1333], ["Si", 0.8764, 0.3736, 0.1333], ["Si", 0.6236, 0.6264, 0.1333], ["Si", 0.8764, 0.8736, 0.1333], ["Si", 0.0014, 0.0035, 0.0895], ["Si", 0.2435, 0.2555, 0.0885], ["Si", 0.0015, 0.4995, 0.0901], ["Si", 0.2558, 0.7451, 0.0907], ["Si", 0.5019, 0.9997, 0.0899], ["Si", 0.7519, 0.243, 0.0864], ["Si", 0.5013, 0.4953, 0.0881], ["Si", 0.7478, 0.75, 0.0895], ["Ge", 0.117, 0.3774, 0.04], ["Si", 0.3669, 0.121, 0.0504], ["Ge", 0.1241, 0.8682, 0.049], ["Si", 0.3798, 0.6247, 0.0455], ["Ge", 0.6169, 0.3616, 0.0403], ["Si", 0.8866, 0.1262, 0.0406], ["Ge", 0.6196, 0.8716, 0.0425], ["Si", 0.8833, 0.6304, 0.0488], ["Si", 0.9754, 0.2753, 0.9927], ["Ge", 0.2741, 0.9878, 0.999], ["Si", 0.9874, 0.7628, 0.0007], ["Ge", 0.2608, 0.4999, 0.9973], ["Si", 0.4871, 0.3252, 0.9765], ["Ge", 0.778, 0.9735, 0.0008], ["Si", 0.472, 0.7661, 0.9996], ["Ge", 0.7731, 0.4888, 0.0068], ["O", 0.7981, 0.1438, 0.8731], ["O", 0.0419, 0.0612, 0.48], ["O", 0.1143, 0.0196, 0.8267], ["O", 0.5319, 0.7205, 0.9549], ["Hf", 0.5286, 0.5312, 0.6456], ["Ge", 0.1074, 0.97, 0.9156], ["Hf", 0.7376, 0.2535, 0.8271], ["Hf", 0.4138, 0.9265, 0.5467], ["O", 0.7315, 0.0228, 0.9486], ["O", 0.4647, 0.3078, 0.5513], ["O", 0.7265, 0.9568, 0.533], ["Hf", 0.402, 0.6204, 0.823], ["O", 0.1933, 0.7216, 0.5893], ["O", 0.4833, 0.5245, 0.4954], ["O", 0.6072, 0.3221, 0.7675], ["O", 0.0399, 0.5244, 0.4933], ["Hf", 0.2923, 0.7856, 0.6409], ["Hf", 0.7546, 0.0018, 0.7577], ["O", 0.7493, 0.1851, 0.5779], ["O", 0.3555, 0.3634, 0.9946], ["O", 0.0069, 0.4975, 0.7952], ["O", 0.6144, 0.8832, 0.7764], ["O", 0.9117, 0.0316, 0.7249], ["O", 0.7272, 0.7617, 0.5933], ["O", 0.6226, 0.6761, 0.668], ["Hf", 0.5025, 0.9758, 0.8285], ["O", 0.2473, 0.5475, 0.9434], ["O", 0.0278, 0.4883, 0.893], ["O", 0.6963, 0.9018, 0.8676], ["O", 0.0964, 0.7894, 0.7781], ["Ge", 0.79, 0.0035, 0.8966], ["O", 0.3669, 0.3776, 0.4486], ["O", 0.249, 0.2328, 0.592], ["O", 0.4955, 0.5467, 0.5835], ["O", 0.8367, 0.3724, 0.8776], ["O", 0.8926, 0.5979, 0.6294], ["O", 0.6418, 0.0948, 0.8024], ["O", 0.4125, 0.8652, 0.6054], ["O", 0.2686, 0.3098, 0.8803], ["O", 0.2425, 0.7061, 0.489], ["O", 0.8782, 0.3174, 0.6441], ["O", 0.073, 0.5392, 0.7141], ["Ge", 0.9841, 0.3321, 0.8949], ["O", 0.328, 0.649, 0.7616], ["O", 0.9512, 0.9594, 0.8945], ["O", 0.0445, 0.2865, 0.5579], ["O", 0.6044, 0.6429, 0.7655], ["Hf", 0.9513, 0.4733, 0.6681], ["O", 0.4583, 0.2214, 0.9377], ["O", 0.5222, 0.3386, 0.6385], ["O", 0.1924, 0.7413, 0.6965], ["O", 0.5005, 0.0731, 0.5752], ["O", 0.716, 0.2029, 0.483], ["Hf", 0.1338, 0.6388, 0.5315], ["O", 0.8824, 0.8572, 0.9847], ["O", 0.8312, 0.6554, 0.791], ["O", 0.5343, 0.4302, 0.9423], ["Hf", 0.2562, 0.5621, 0.7114], ["O", 0.3547, 0.8491, 0.9874], ["O", 0.9469, 0.7932, 0.7041], ["O", 0.8692, 0.3817, 0.7255], ["O", 0.0169, 0.768, 0.5349], ["O", 0.0587, 0.2557, 0.7144], ["Hf", 0.6114, 0.5985, 0.9192], ["O", 0.183, 0.0077, 0.7196], ["O", 0.1512, 0.8378, 0.8891], ["O", 0.9568, 0.1008, 0.6506], ["Hf", 0.0269, 0.9462, 0.6821], ["Hf", 0.648, 0.1122, 0.5319], ["Ge", 0.4298, 0.4591, 0.5434], ["O", 0.107, 0.4436, 0.6285], ["Ge", 0.6861, 0.8027, 0.5416], ["O", 0.7729, 0.4324, 0.8069], ["O", 0.4608, 0.0023, 0.8903], ["O", 0.3997, 0.4208, 0.8134], ["Hf", 0.1369, 0.1228, 0.5281], ["O", 0.2293, 0.9728, 0.5449], ["O", 0.8635, 0.2025, 0.7788], ["Hf", 0.2103, 0.1743, 0.8403], ["O", 0.8323, 0.5971, 0.7086], ["O", 0.7144, 0.8786, 0.7034], ["O", 0.2559, 0.6387, 0.8549], ["O", 0.5298, 0.7995, 0.5305], ["O", 0.3898, 0.1704, 0.6708], ["O", 0.0036, 0.0502, 0.5674], ["O", 0.879, 0.8898, 0.4558], ["O", 0.1693, 0.9233, 0.6365], ["Hf", 0.4249, 0.2108, 0.6075], ["Hf", 0.0209, 0.8695, 0.8315], ["O", 0.8512, 0.8959, 0.8017], ["O", 0.7487, 0.7224, 0.4967], ["Hf", 0.9753, 0.6656, 0.7493], ["Ge", 0.4716, 0.2813, 0.7985], ["Hf", 0.8087, 0.7428, 0.6521], ["O", 0.9389, 0.8636, 0.6274], ["O", 0.04, 0.2678, 0.846], ["Hf", 0.0095, 0.3222, 0.777], ["O", 0.5144, 0.7656, 0.8375], ["Ge", 0.1647, 0.368, 0.5846], ["Hf", 0.0668, 0.8793, 0.5818], ["O", 0.1225, 0.9863, 0.9715], ["O", 0.2572, 0.4718, 0.5522], ["Hf", 0.2459, 0.2106, 0.7181], ["O", 0.3945, 0.1511, 0.8249], ["O", 0.6019, 0.4458, 0.7006], ["O", 0.4166, 0.2179, 0.7479], ["O", 0.369, 0.6034, 0.6611], ["Hf", 0.8869, 0.5419, 0.8464], ["O", 0.6938, 0.1576, 0.7063], ["O", 0.2398, 0.2198, 0.4893], ["O", 0.7438, 0.5637, 0.9582], ["Hf", 0.5709, 0.7807, 0.7204], ["Hf", 0.7179, 0.498, 0.7498], ["Hf", 0.546, 0.2647, 0.7029], ["O", 0.7284, 0.6336, 0.8688], ["Hf", 0.1329, 0.6455, 0.9032], ["Hf", 0.8781, 0.2038, 0.7006], ["O", 0.2193, 0.0819, 0.9005], ["Hf", 0.699, 0.7642, 0.8217], ["O", 0.5013, 0.0402, 0.4936], ["O", 0.4068, 0.8409, 0.7027], ["O", 0.5666, 0.2918, 0.8508], ["Hf", 0.9146, 0.1926, 0.5964], ["O", 0.3645, 0.9193, 0.7925], ["O", 0.3657, 0.8854, 0.4607], ["O", 0.0533, 0.7026, 0.9601], ["Ge", 0.3749, 0.0696, 0.9309], ["O", 0.1855, 0.2501, 0.7802], ["O", 0.4825, 0.5441, 0.8763], ["O", 0.9859, 0.6977, 0.8591], ["O", 0.8698, 0.3737, 0.9844], ["O", 0.0187, 0.2455, 0.9418], ["O", 0.2853, 0.3855, 0.706], ["Hf", 0.4317, 0.3698, 0.8852], ["O", 0.8737, 0.3743, 0.46], ["Hf", 0.2605, 0.8565, 0.7467]]}, "definitions": "The barrier for holes is the channel's valence edge less the insulator's, and that for electrons is the insulator's conduction edge less the channel's. By our own rule, the glass's valence edge passes over one filled level for every 20 anions, which in oxides usually puts it 0.2 to 0.7 eV under the highest, and with nitrogen can put it further. Its conduction edge passes over up to as many empty levels that are spread over fewer than ten atoms.", "run_times": ["r²SCAN and HSE06 on the channel's crystal in our DFT code (8 atoms): 120 s on 16 vCPUs (Intel Xeon).", "melt, quench and vibrations of the glass with PET-MAD, 6 runs (105 atoms): 1,122 to 1,193 s each on 4 vCPUs (Intel Xeon).", "r²SCAN relaxation of the glass in our DFT code, 6 runs (105 atoms): 299 to 1,637 s each on 16 vCPUs (Intel Xeon).", "levels of the glass in our DFT code, once with HSE06 and twice with dielectric-dependent PBE0, 6 runs (105 atoms): 559 to 3,301 s each on 16 vCPUs (Intel Xeon).", "melt and quench of the insulator on the channel with PET-MAD, 10 runs (224 atoms): 537 to 1,112 s each on 16 vCPUs (AMD EPYC, Intel Xeon).", "r²SCAN relaxation of the stack in our DFT code, 10 runs (224 atoms): 245 to 516 s each on 16 vCPUs (AMD EPYC, Intel Xeon)."]}